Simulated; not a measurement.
{"formula": "CaGe2", "space_group": "R-3m", "property": "surface energy and work function", "of": {"face": "(1 0 -1 4)", "termination": "Ge, with Ca at 0.50 Å beneath it as cut"}, "method": {"name": "r²SCAN on a slab", "program": "dft", "known_error": "In our r²SCAN tests, work functions were 0.2 eV too low on average and up to 0.7 (37 faces of 16 crystals), and five elements' mean surface energies within 21% of measurement; compounds' are untested."}, "notes": ["The surface stress is rough: in our test on one face of a metal, it went from 0.8 to 1.9 N/m with the mesh and the thickness.", "The cut breaks 14.5 Ca–Ge (3.09 to 3.17 Å) and 7.2 Ge–Ge (2.54 Å) bonds per nm², for the two new faces together.", "The slab is bare and stoichiometric. A learned potential (PET-OMat) chose its cut and starting positions, from which r²SCAN relaxed it. A reconstruction may have been missed, and no other thickness was tried."], "structure": {"cell": {"a": 3.974, "c": 15.719}, "sites": [["Ca", "3a", 0, 0, 0], ["Ge", "6c", 0, 0, 0.2015]], "relaxed_in": "r²SCAN", "starting_structure": "a calculated one from the Materials Project", "slab": {"atoms": 36, "thickness_A": 15.5, "surface_cell": {"a": 7.95, "b": 8.02, "gamma": 60.3}}}, "values": {"surface_energy_J_per_m2": 0.84, "work_function_eV": 3.35, "tensile_surface_stress_averaged_over_directions_N_per_m": 0.9, "outer_atoms_move_out_from_slab_middle_A": {"Ge": -0.12}}, "ground_state": {"method": "r²SCAN", "program": "dft", "energy_above_hull_meV_per_atom": 0, "magnetic_order": "none"}, "notes_on_the_results": {"notes": ["Relaxing forms new Ge–Ge bonds of 2.45 Å in place of severed ones, and doubles the face's cell."]}, "run_times": {"this_property": ["The learned potential PET-OMat, first guess at the structure, which DFT may not use (3 atoms): 17 s on 4 vCPUs (AMD EPYC).", "The learned potential PET-OMat, screening and relaxations of candidate slabs, 3 runs (at most 112 atoms): from 22 s (1 face) to 1.8 min (12 faces) on 16 vCPUs, summing to 2.6 min.", "r²SCAN relaxation in a fixed cell, 4 runs (cell with vacuum): from 10 s (9 atoms, 100 k-points, 4 steps) to 41 s (36 atoms, 25 k-points, 5 steps) on 16 vCPUs (AMD EPYC), summing to 1.7 min.", "r²SCAN single point, 5 runs: from 18 s (6 atoms, 1,456 k-points) to 50 s (36 atoms, 49 k-points, cell with vacuum) on 16 vCPUs (AMD EPYC), summing to 2.3 min.", "r²SCAN single point, 3 runs: from 22 s (9 atoms, 196 k-points, cell with vacuum) to 49 s (3 atoms, 3,920 k-points) on 4 vCPUs (AMD EPYC), summing to 93 s.", "r²SCAN single point with band energies (18 atoms, 112 k-points, bands at 26 k-points, cell with vacuum): 36 s on 16 vCPUs (AMD EPYC).", "Together these used 2.1 vCPU-hours.", "These runs were for 4 cuts of its faces together."]}}